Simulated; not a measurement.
{"series": "MoOCl3* + Zn* → MoOCl2* + ZnCl* on Mo(110)", "what_changes": "the layer that covers the face", "about": "These values are gathered from the members' own records, and the series may have further members that aren't given here. A pair of members is compared in the methods that have both. The methods disagree on it if two put it in opposite orders, each by more than any stated margin, and it's otherwise too close to tell if one is within that margin. Signs are counted likewise. A percentage is null where the mean size is within the margin. Agreement between methods doesn't show that they're right.", "quantities": [{"quantity": "the top above the reactants, in eV", "methods_and_checks": ["Plane-wave PAW DFT. rev-vdW-DF2 made the structures and vibrations, from starts that learned potentials proposed, and r²SCAN+rVV10, optB88-vdW and RPBE are single points on those structures. optB88-vdW is close kin to rev-vdW-DF2, so their agreement shows little. RPBE has no dispersion, so it binds large fragments too weakly, to the slab and to each other. A star marks what is adsorbed. Energies are electronic, with no zero-point energy unless they say so. PET-MAD ran with D3 dispersion. A covered cell keeps its whole layer, and no barrier to getting through that is counted. Against 15 barriers of small molecules on Ru, Rh, Ir and NiAl, derived from measurements (three are those of functionals that match molecular beams, one of them RPBE), the mean absolute error was 0.41 eV (46% of the mean size) in rev-vdW-DF2, 0.50 (55%) in r²SCAN+rVV10, 0.35 (39%) in optB88-vdW and 0.16 (18%) in RPBE. On average rev-vdW-DF2 put the 7 from the gas 0.56 eV (77%) too low, the 5 splittings on the surface 0.29 eV (31%) too low and the 3 recombinations 0.28 eV (22%) too high. In rev-vdW-DF2, 29 differences between them of over 0.2 eV (0.87 on average) were 58% off, and 86% had the right sign. So rev-vdW-DF2 missed our pass mark (0.2 eV and 25%, with differences under 50% off and 85% right in sign). RPBE met it. Trends between faces are barely tested. No measured case had a halogen, a precursor or a large ligand, or was on Mo or a silicide. That check is of clean faces. Among spectators only two values were checked, water's binding among O on Ru and CO's barrier to burning among O on Rh (with 0.44 of a layer, against the measured 0.5), and the mean absolute error was 0.18 eV (20% of the mean size) in rev-vdW-DF2, 0.33 (37%) in r²SCAN+rVV10, 0.18 (21%) in optB88-vdW and 0.27 (30%) in RPBE. These are too few for a pass."], "members": [{"member": "none", "note": "On the lowest proposed path DFT couldn't converge this step's saddle, so the barrier is only an estimate, which may be too high or too low.", "rev-vdW-DF2": 0.72, "r²SCAN+rVV10": 0.74, "optB88-vdW": 0.67, "RPBE": 0.62}, {"member": "Zn*, 16 in the cell, or 14.3 a nm²", "note": "Its own record lists doubts.", "rev-vdW-DF2": -0.04, "r²SCAN+rVV10": -0.07, "optB88-vdW": -0.02, "RPBE": 0.1}], "agreement": {"margin": 0.05, "all methods but RPBE": {"on_each_member's_sign": {"agree": 1, "disagree": 0, "too_close_to_tell": 1}, "on_each_pair's_order": {"agree": 1, "disagree": 0}}, "all methods": {"on_each_member's_sign": {"agree": 1, "disagree": 1}, "on_each_pair's_order": {"agree": 1, "disagree": 0}}, "r²SCAN+rVV10 against rev-vdW-DF2": {"on_each_member's_sign": {"agree": 1, "disagree": 0, "too_close_to_tell": 1}, "on_each_pair's_order": {"agree": 1, "disagree": 0}, "mean_difference": -0.005, "mean_absolute_difference_as_percent_of_the_mean_size": 6.6, "mean_absolute_difference_in_changes_between_members_as_percent_of_their_mean_size": 6.6}, "optB88-vdW against rev-vdW-DF2": {"on_each_member's_sign": {"agree": 1, "disagree": 0, "too_close_to_tell": 1}, "on_each_pair's_order": {"agree": 1, "disagree": 0}, "mean_difference": -0.015, "mean_absolute_difference_as_percent_of_the_mean_size": 9.2, "mean_absolute_difference_in_changes_between_members_as_percent_of_their_mean_size": 9.2}, "RPBE against rev-vdW-DF2": {"on_each_member's_sign": {"agree": 1, "disagree": 0, "too_close_to_tell": 1}, "on_each_pair's_order": {"agree": 1, "disagree": 0}, "mean_difference": 0.02, "mean_absolute_difference_as_percent_of_the_mean_size": 31.6, "mean_absolute_difference_in_changes_between_members_as_percent_of_their_mean_size": 31.6}}}]}